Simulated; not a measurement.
{"formula": "RuSi4P4", "space_group": "P1", "property": "band gap", "method": {"name": "HSE06, without phonons or spin–orbit coupling, but for the values that name the coupling", "program": "dft", "known_error": "In our tests on 13 compounds of Ru, Rh or Os without moments, to which it gave under 2.3 eV, HSE06's gap was always wider than the measured one, by 0.35 eV on average."}, "notes": ["HSE06's band edges were sought on its k-mesh, at points where the ground state's bands lie at or near their edges, and where its own levels pointed to a narrower gap. So a place that symmetry doesn't fix is usually taken from those bands, and is only rough.", "Coordinates of k are in the reciprocal axes of the conventional cell."], "structure": {"cell": {"a": 4.952, "b": 5.652, "c": 6.18, "alpha": 85.5, "beta": 68.25, "gamma": 70.65}, "sites": [["Ru", "1a", 0, 0, 0], ["Si", "1a", 0.2373, 0.3456, 0.4334], ["Si", "1a", 0.3598, 0.5967, 0.8813], ["Si", "1a", 0.6712, 0.777, 0.2267], ["Si", "1a", 0.8451, 0.974, 0.6901], ["P", "1a", 0.1609, 0.0181, 0.3198], ["P", "1a", 0.3424, 0.2296, 0.7593], ["P", "1a", 0.6209, 0.4132, 0.1237], ["P", "1a", 0.7676, 0.6446, 0.5643]], "relaxed_in": "r²SCAN", "starting_structure": "a calculated one from the Materials Project"}, "values": {"band_gap_eV": 2.24, "gap_type": "indirect", "valence_top_at": "Γ", "conduction_bottom_at": "near k = (0.09, 0.37, 0.5)", "least_direct_gap_eV": 2.43, "least_direct_gap_at": "zone-boundary point k = (0.5, 0, 0.5)", "band_gap_with_spin_orbit_eV": 2.21}, "measured": ["The measured optical gap is 1.9 eV, at an unstated temperature, by diffuse reflectance, taken here to be of the form with space group P1 (Lee et al., Advanced Functional Materials, 2021).", "A measured optical gap includes the effect of vibrations, which usually narrow it, by as much as 1 eV in the widest gaps. The exciton's binding lowers it too, and only some calculations include that. It can lie above a calculated one where the gap is indirect or forbidden, or where it is read from a Tauc plot, which depends on the kind of transition that is assumed."], "ground_state": {"method": "r²SCAN", "program": "dft", "energy_above_hull_meV_per_atom": 0, "band_gap_eV": 1.66, "magnetic_order": "none"}, "notes_on_the_results": {"notes": ["The gap with spin–orbit coupling is HSE06's, less the 0.03 eV that the coupling takes from the gap in r²SCAN on this structure."]}, "run_times": {"this_property": ["HSE06 single point with band energies (9 atoms, 75 k-points, bands at 9 k-points): 3.2 min on 16 vCPUs (AMD EPYC).", "r²SCAN+SOC single point with band energies (9 atoms, 75 k-points, with a search for the band edges): 82 s on 16 vCPUs (AMD EPYC).", "Together these used 73 vCPU-minutes.", "Of these, the runs added for a study of the band edges with spin–orbit coupling used 22 vCPU-minutes."]}}